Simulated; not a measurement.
{"formula": "Y2Mo3Ge4", "space_group": "Pnma", "property": "orbital make-up of the electronic states", "method": {"name": "r²SCAN, with Löwdin's projections of the states", "program": "our DFT code", "known_error": "In our tests on 61 crystals, our DFT code and VASP agreed within 0.05 eV on a centre and 1 point on a share nine times in ten, but another choice of orbitals often changes a share by 10 to 60% of itself, and typically moves a centre by 0.1 eV, or by 0.3 for an early metal's d and 0.7 for a metal's p."}, "notes": ["Our DFT code projects the states on free atoms' orbitals, made orthogonal by Löwdin's method, and our own script averages over energy, so counts and shares are approximate.", "A shell's centre is the mean energy of the middle 80% of its filled states, over all its element's atoms, and its marks are the means around their 10% and 90% points. Its count includes its share of the bonds, so a formally empty shell has one too.", "Energies are from the Fermi level, and states are counted down to −17 eV. A shell may have gaps between its marks, so its centre is a mean and needn't be a level. Weight in a distant band can pull a mark far out, and the centre too.", "Densities of states are of both spins, and are converged to about 5%, except beside narrow peaks and in dips. Those at the Fermi level are averaged over about 0.1 eV, so beside a steep edge they take in its tail.", "The rest of the states lies in shells that aren't named, such as most elements' outer s, or in no orbital, as between the atoms. Most metals' empty p shells aren't projected on, so their neighbours' counts and shares take in part of that weight.", "The d shell of Y is wide enough to take in part of the neighbours' states, so its weight in the filled states and at the Fermi level can be too high."], "caution": "The crystal's structure or ground state is in some doubt; see the notes after the results.", "values": {"filled_shells": {"Y 4d": {"electrons_per_atom": 2.2, "centre_eV": -2.98, "lower_mark_eV": -8.3, "upper_mark_eV": -0.9}, "Mo 4d": {"electrons_per_atom": 5.4, "centre_eV": -2.47, "lower_mark_eV": -5.7, "upper_mark_eV": -0.7}, "Ge 4s": {"electrons_per_atom": 1.3, "centre_eV": -9.48, "lower_mark_eV": -10.9, "upper_mark_eV": -6.7}, "Ge 4p": {"electrons_per_atom": 2.8, "centre_eV": -3.52, "lower_mark_eV": -6.0, "upper_mark_eV": -1.8}}, "states_at_the_fermi_level_per_eV_per_atom": 0.3, "mean_states_per_eV_per_atom_in_ranges_from_the_fermi_level": {"−1.5 to 0 eV": 0.49, "−0.3 to 0 eV": 0.44, "0 to 0.3 eV": 0.36, "0 to 1.5 eV": 0.64}, "shares_at_the_fermi_level_percent": {"Mo 4d": 67, "Y 4d": 17, "Ge 4p": 11, "Ge 4s": 1, "the rest": 4}, "states_at_the_fermi_level_per_eV_per_atom_of_its_element": {"Y 4d": 0.23, "Mo 4d": 0.6, "Ge 4s": 0.007, "Ge 4p": 0.071}}, "structure": {"cell": {"a": 6.896, "b": 13.11, "c": 7.056}, "sites": [["Y", "8d", 0.0087, 0.0927, 0.1698], ["Mo", "4c", 0.1667, 0.25, 0.5056], ["Mo", "8d", 0.1686, 0.6268, 0.3418], ["Ge", "4c", 0.0317, 0.25, 0.8656], ["Ge", "4c", 0.3109, 0.25, 0.1399], ["Ge", "8d", 0.1681, 0.0481, 0.5467]], "relaxed_in": "r²SCAN", "starting_structure": "a calculated one from the Materials Cloud three-dimensional crystals database, as copied in the data set Massive Atomic Diversity"}, "ground_state": {"method": "r²SCAN", "program": "our DFT code", "energy_above_hull_meV_per_atom": 0, "magnetic_order": "none"}, "notes_on_the_results": {"notes": ["Within 1.5 eV of the Fermi level the density of states, per eV and atom and averaged over about 0.1 eV, is highest (1.01) at +1.40 eV. Within 1.5 eV of the Fermi level it is lowest (0.24) at −0.55 eV.", "The remaining notes are on the crystal's structure and ground state.", "Learned potentials relaxed some other structures of this formula and put them higher, and DFT didn't calculate them, so one may still be lower."]}, "run_times": {"this_property": ["Our DFT code, r²SCAN single point with density of states (36 atoms, 75 k-points, 500-point k-mesh for the density of states): 3.3 min on 16 vCPUs (AMD EPYC)."]}}